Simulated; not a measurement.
{"formula": "VFePt2", "space_group": "Pmmn", "property": "magnetic moments under pressure", "method": {"name": "r²SCAN, from cells of slightly less and more volume with the shape and atoms relaxed, at 0 K", "program": "dft", "known_error": "In our tests of r²SCAN on three strongly magnetic metals, the net moment's fall with pressure was within 12% of the measured one in two of them, but three times too small in YFe₂, and in 29 crystals whose d ln m/d ln V was 1 or more, another meta-GGA found no magnetic order in half, and typically differed by a factor of two in the rest."}, "notes": ["The values leave out spin–orbit coupling.", "The remaining notes are on the crystal's structure and ground state.", "r²SCAN can give a metal moments that are too large, or that the real one lacks, and can choose the wrong order."], "structure": {"origin_choice": 2, "cell": {"a": 4.377, "b": 5.423, "c": 4.737}, "sites": [["V", "2a", 0.25, 0.25, 0.1675], ["Fe", "2b", 0.25, 0.75, 0.1676], ["Pt", "4e", 0.25, 0.0001, 0.6789]], "relaxed_in": "r²SCAN", "starting_structure": "a guess, made by putting other elements into another crystal's structure, and relaxing or resizing it with learned potentials"}, "values": {"log_moment_slope_with_log_volume": 1.29, "hydrostatic_bulk_modulus_GPa": 207}, "ground_state": {"method": "r²SCAN", "program": "dft", "energy_above_hull_meV_per_atom": 0, "magnetic_order": "ferrimagnetic"}, "notes_on_the_results": {"notes": ["With 2% less and more volume (steps of 0.02 in ln V), and the shape and atoms relaxed, in the same magnetic order, the pressure changes by +4.34 and −3.95 GPa, which is a bulk modulus of 207 GPa. Each 1% of volume changes a by 0.33%, b by 0.33% and c by 0.34%.", "The integral of the spin density's size, which is 1.39 μB per atom, changes by −2.66% when squeezed and by +2.51% when stretched, so d ln m/d ln V is 1.29. The net moment changes by +0.037 and −0.034 μB per formula unit."]}, "run_times": {"this_property": ["r²SCAN relaxation in a fixed cell, 6 runs (8 atoms, 784 k-points, spin-polarised): from 21 s (2 steps) to 35 s (3 steps) on 16 vCPUs (AMD EPYC), summing to 2.6 min."]}}